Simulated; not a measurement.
{"formula": "AgBi2CuO2S2", "space_group": "P-4m2", "property": "spin–orbit splittings at the band edges", "method": {"name": "r²SCAN with spin–orbit coupling", "program": "dft", "known_error": "In our tests on 11 semiconductors with no atom heavier than tellurium, r²SCAN's split-off energies were typically 5% under the measured ones (in Carrier and Wei, arXiv:cond-mat/0403409), while its gaps are usually too narrow, and its spin splittings have had only one test against measurement (Sakano et al., arXiv:1205.3005)."}, "notes": ["The bands, and so the gap, were made self-consistent with spin–orbit coupling, with no atom moved.", "Coordinates of k are in the reciprocal axes of the conventional cell.", "The remaining notes are on the crystal's structure and ground state.", "r²SCAN binds monovalent Cu in oxides too weakly against divalent Cu and the metal, by about 0.1 eV for each Cu atom in our test against measurement. So it makes Cu₂O unstable against CuO and Cu, though the real one is stable.", "The ground state's two gaps alone don't show whether spin–orbit coupling has inverted the bands.", "r²SCAN puts Cu's and Ag's filled d levels too high, so such a compound's gap is typically 0.6 to 1.1 eV too narrow, and can close.", "With spin–orbit coupling a gap in r²SCAN is usually too narrow, unless the bands are inverted, so it needn't be nearer the real one than the gap without."], "caution": "Some of these results are doubtful; see the notes after them.", "values": {"r²SCAN_gap_without_the_coupling_eV": 0.8, "r²SCAN_gap_with_the_coupling_eV": 0.51, "valence_top_at": "near k = (0.19, 0.18, 0)", "conduction_bottom_at": "Z", "valence_spin_splitting_meV": 9, "conduction_spin_splitting_meV": 0, "conduction_spin_splitting_coefficient_α_eV_Å": "under 0.05"}, "structure": {"cell": {"a": 3.895, "c": 8.968}, "sites": [["Ag", "1a", 0, 0, 0], ["Bi", "2g", 0, 0.5, 0.3595], ["Cu", "1b", 0.5, 0.5, 0], ["O", "1c", 0.5, 0.5, 0.5], ["O", "1d", 0, 0, 0.5], ["S", "2g", 0, 0.5, 0.8153]], "relaxed_in": "r²SCAN", "starting_structure": "a calculated one from the Open Quantum Materials Database"}, "ground_state": {"method": "r²SCAN", "program": "dft", "energy_above_hull_meV_per_atom": 38, "magnetic_order": "none"}, "notes_on_the_results": {"notes": ["In so narrow a gap the coupling may have inverted the bands, which this calculation doesn't check.", "Without the coupling, neither edge is a threefold level that lies clear of the other bands, so no split-off energy is given.", "Spins at the valence edge: the band's two branches lie 9.4 meV apart. The edge is a valley away from the k-points at which time reversal makes them meet, so it has no linear coefficient.", "Spins at the conduction edge: the band's two branches lie within 1 meV of each other. Near Z they have no splitting that is linear in k, or one with a coefficient under 0.05 eV Å. The fit gives about 0.007, which is too small to be resolved here."]}, "run_times": {"this_property": ["r²SCAN+SOC single point with band energies (8 atoms, 100 k-points, with a search for the band edges over many further k-points): 20 s on 16 vCPUs (AMD EPYC)."]}}